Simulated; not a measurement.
{"formula": "Na2Li2B2O5", "space_group": "Cmcm", "property": "band gap under pressure", "method": {"name": "r²SCAN, from cells of slightly less and more volume with the shape and atoms relaxed, at 0 K", "program": "dft", "known_error": "In our tests of r²SCAN on nine mostly stiff crystals without moments, the gap's dE/d ln V was on average 1.0 eV from the measured one and its dE/dP 7 meV per GPa, though a soft crystal's error per GPa can be many times that."}, "notes": ["The remaining notes are on the crystal's structure and ground state.", "The gap in r²SCAN is typically 20 to 30% too narrow, by our tests."], "caution": "Some of these results are doubtful; see the notes after them.", "values": {"gap_slope_with_pressure_meV_per_GPa": 80.8, "gap_slope_with_log_volume_eV": -5.68, "least_direct_gap_slope_with_log_volume_eV": -5.68, "hydrostatic_bulk_modulus_GPa": 70.4}, "structure": {"cell": {"a": 3.275, "b": 9.978, "c": 13.365}, "sites": [["Na", "4a", 0, 0, 0], ["Na", "4c", 0, 0.1235, 0.25], ["Li", "8f", 0, 0.2899, 0.5688], ["B", "8f", 0, 0.4105, 0.1523], ["O", "4c", 0, 0.3552, 0.25], ["O", "8f", 0, 0.3179, 0.0764], ["O", "8f", 0, 0.4561, 0.6355]], "relaxed_in": "r²SCAN", "starting_structure": "a measured one from the Crystallography Open Database"}, "ground_state": {"method": "r²SCAN", "program": "dft", "energy_above_hull_meV_per_atom": 0, "band_gap_eV": 5.12, "magnetic_order": "none"}, "notes_on_the_results": {"notes": ["With 2% less and more volume (steps of 0.02 in ln V), and the shape and atoms relaxed, the pressure changes by +1.47 and −1.34 GPa, which is a bulk modulus of 70.4 GPa. Each 1% of volume changes a by 0.60%, b by 0.23% and c by 0.17%.", "The r²SCAN gap changes by +115 meV when squeezed and by −112 meV when stretched, so dE/d ln V is −5.68 eV and dE/dP is 80.8 meV per GPa.", "The gap stays direct, so the least direct gap has nearly the same slope.", "Its elastic constants didn't settle whether the structure is mechanically stable, and these results are for it with its symmetry kept."]}, "run_times": {"this_property": ["r²SCAN relaxation in a fixed cell, 6 runs (22 atoms, 192 k-points): from 8 s (1 step) to 24 s (5 steps) on 16 vCPUs (AMD EPYC), summing to 1.7 min.", "r²SCAN single point with band energies (22 atoms, 48 k-points, bands at 44 k-points): 6 s on 16 vCPUs (AMD EPYC).", "r²SCAN single point with band energies, 2 runs (22 atoms, 48 k-points, bands at 28 k-points): 14 to 15 s each on 4 vCPUs (AMD EPYC).", "Together these used 31 vCPU-minutes."]}}